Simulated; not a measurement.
{"formula": "TlCrO3", "space_group": "Pnma", "property": "electric field gradients and quadrupole couplings", "method": {"name": "r²SCAN+U (U = 1 eV on Cr)", "program": "dft", "known_error": "In our tests on 74 crystals, none a known magnet or with a U, 83 quadrupole couplings lay typically 10% from the measured ones, but small ones can be far off, and in four salts with nearly degenerate d orbitals Fe's Mössbauer splittings were mostly 1.6 to 3 times too large."}, "notes": ["The gradients are for atoms at rest. Vzz is the tensor's principal value of largest size. A coupling is the size of eQVzz/h, for the isotope's tabulated quadrupole moment Q (Stone, IAEA, INDC(NDS)-0833, 2021). A site's number counts its element's sites in the structure's order.", "Spin–orbit coupling is left out, which can move the gradients at and beside Tl. In our tests it moved some heavy elements' by next to nothing, and Bi's in Bi₂Se₃ by over half.", "We haven't compared a gradient at Tl with measurement, so the known error doesn't cover it.", "The gradients are those of the magnetic state, whose order, uneven filling of the orbitals or slight distortion can give a site a gradient or an asymmetry that the structure's symmetry forbids. Where it makes a site's atoms differ, the largest is given. An NQR line leaves out the hyperfine field of that order, which would split it.", "The remaining notes are on the crystal's structure and ground state.", "In our tests on oxides, the gap in r²SCAN with a U missed measured ones by 0.5 eV on average, and was about as often too wide as too narrow.", "r²SCAN+U can choose the wrong magnetic order, or give one to a crystal that really has none."], "structure": {"cell": {"a": 5.43, "b": 7.675, "c": 5.323}, "sites": [["Tl", "4c", 0.0477, 0.25, 0.4853], ["Cr", "4a", 0, 0, 0], ["O", "4c", 0.4525, 0.25, 0.6068], ["O", "8d", 0.2014, 0.5571, 0.699]], "relaxed_in": "r²SCAN+U (U = 1 eV on Cr)", "starting_structure": "a calculated one from the Materials Project"}, "values": {"sites": {"Tl": {"Vzz_1e21_V_per_m2": -15.4, "asymmetry": 0.09}, "Cr": {"Vzz_1e21_V_per_m2": 1.52, "asymmetry": 0.16, "isotope": "53Cr", "quadrupole_coupling_size_MHz": 5.52, "highest_NQR_line_MHz": 2.77}, "O1": {"Vzz_1e21_V_per_m2": -3.44, "asymmetry": 0.76, "Vzz_axis": "at 75° to its shortest bond (to Cr)", "isotope": "17O", "quadrupole_coupling_size_MHz": 2.13, "highest_NQR_line_MHz": 0.585}, "O2": {"Vzz_1e21_V_per_m2": -3.79, "asymmetry": 0.27, "Vzz_axis": "at 84° to its shortest bond (to Cr)", "isotope": "17O", "quadrupole_coupling_size_MHz": 2.35, "highest_NQR_line_MHz": 0.694}}}, "ground_state": {"method": "r²SCAN+U", "program": "dft", "energy_above_hull_meV_per_atom": 50, "magnetic_order": "antiferromagnetic"}, "notes_on_the_results": {"notes": ["By Löwdin's projections, O1's p orbital along the axis of Vzz holds 1.71 electrons, and the two across it 1.63 each on average; O2's p orbital along the axis of Vzz holds 1.71 electrons, and the two across it 1.63 each on average. These counts move charge from anions to cations, so they compare only between sites with like neighbours, and to about 0.03 electron. In our tests an imbalance of under 0.2 electron followed the gradient poorly."]}, "run_times": {"this_property": ["r²SCAN+U single point with electric field gradients (20 atoms, 200 k-points, spin-polarised): 31 s on 16 vCPUs (AMD EPYC).", "r²SCAN+U single point (20 atoms, 200 k-points, spin-polarised): 35 s on 16 vCPUs (AMD EPYC).", "Together these used 18 vCPU-minutes."]}}